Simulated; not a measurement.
{"formula": "ZrTiIr", "space_group": "Pnma", "property": "Bader charges", "method": {"name": "r²SCAN, with Bader's analysis of the density", "program": "our DFT code", "known_error": "In our tests on over 100 crystals, our DFT code's and VASP's mean charges of an element differed by 0.01 e in the median, and by about 0.3 e at most, in perchlorates, where our DFT code's match a calculation with all the electrons."}, "notes": ["A Bader charge is not an oxidation state: in a salt it's usually smaller, and in an alloy it also counts how the atoms share the space.", "Our own script averages the atoms' charges, and gives any maximum of the density on a bond between two like atoms of a non-metal or metalloid to those atoms.", "Electrons between the atoms, as in an electride, count as an atom's unless the density has a maximum there.", "The values leave out spin–orbit coupling."], "structure": {"cell": {"a": 6.536, "b": 4.317, "c": 7.812}, "sites": [["Zr", "4c", 0.0099, 0.25, 0.1814], ["Ti", "4c", 0.1473, 0.25, 0.5775], ["Ir", "4c", 0.2602, 0.25, 0.91]], "relaxed_in": "r²SCAN", "starting_structure": "a guess, made by putting other elements into another crystal's structure, and relaxing or resizing it with learned potentials"}, "values": {"mean_charges_e": {"Zr": 1.55, "Ti": 1.34, "Ir": -2.89}, "mean_basin_volumes_Å3": {"Zr": 14.8, "Ti": 10.5, "Ir": 29.8}}, "ground_state": {"method": "r²SCAN", "program": "our DFT code", "energy_above_hull_meV_per_atom": 24, "magnetic_order": "none"}, "notes_on_the_results": {"notes": ["The remaining notes are on the crystal's structure and ground state.", "The crystal lies 24 meV per atom above another structure of this formula, one from Alexandria in space group Imma."]}, "run_times": {"this_property": ["Our DFT code, r²SCAN single point with Bader charges (12 atoms, 420 k-points): 9 s on 16 vCPUs (AMD EPYC)."]}}